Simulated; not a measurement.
{"formula": "Mn7Pd9", "space_group": "I4/mmm", "property": "surface energy and work function", "of": {"face": "(1 1 1)", "termination": "Mn7Pd9, with Mn7Pd9 at 2.24 Å beneath it as cut"}, "method": {"name": "r²SCAN on a slab", "program": "dft", "known_error": "In our r²SCAN tests on four faces of Fe and Ni, work functions were 0.25 to 1.0 eV too low, and Fe's mean surface energy matched measurement; other magnets' are untested."}, "notes": ["The slab was started in the crystal's magnetic order, and no other was tried at the face.", "The surface stress is rough: in our test on one face of a metal, it went from 0.8 to 1.9 N/m with the mesh and the thickness.", "The moments are sizes, for each element's outermost atoms, however deep those lie. Each is within a sphere whose radius is about 0.4 of its atom's shortest bond, so a change in that bond at the face changes the value by that alone.", "The slab is bare and stoichiometric. A learned potential (PET-OMat) chose its cut and starting positions, from which r²SCAN relaxed it. A reconstruction may have been missed, and no other thickness was tried.", "The remaining notes are on the crystal's structure and ground state.", "r²SCAN can give a metal moments that are too large, or that the real one lacks, and can choose the wrong order.", "r²SCAN's large moments on Mn made several metals' volumes over 5% too large in our tests."], "values": {"surface_energy_J_per_m2": 1.62, "work_function_eV": 4.56, "tensile_surface_stress_averaged_over_directions_N_per_m": 1.2, "outer_atoms_move_out_from_slab_middle_A": {"Mn": {"least": -0.06, "greatest": 0.05}, "Pd": -0.05}, "moment_within_spheres_of_topmost_atoms_μB": {"Mn": 4.24}, "their_moment_within_spheres_in_the_crystal_μB": {"Mn": 4.15}}, "structure": {"cell": {"a": 8.037, "c": 7.321}, "sites": [["Mn", "2a", 0, 0, 0], ["Mn", "4c", 0, 0.5, 0], ["Mn", "8h", 0.2589, 0.2589, 0], ["Pd", "2b", 0, 0, 0.5], ["Pd", "16n", 0, 0.2518, 0.2399]], "relaxed_in": "r²SCAN", "starting_structure": "a calculated one from the Materials Cloud three-dimensional crystals database, as copied in the data set Massive Atomic Diversity", "slab": {"atoms": 80, "thickness_A": 11.2, "surface_cell": {"a": 10.87, "b": 10.87, "gamma": 63.0}}}, "ground_state": {"method": "r²SCAN", "program": "dft", "energy_above_hull_meV_per_atom": 0, "magnetic_order": "ferrimagnetic"}, "notes_on_the_results": {"notes": ["The cut breaks 28.5 Mn–Pd (2.66 to 2.76 Å), 11.4 Pd–Pd (2.78 to 2.86 Å) and 5.7 Mn–Mn (2.84 to 2.94 Å) bonds per nm², for the two new faces together."]}, "run_times": {"this_property": ["The learned potential PET-OMat, first guess at the structure, which DFT may not use (16 atoms): 12 s on 4 vCPUs (Intel Xeon).", "The learned potential PET-OMat, screening and relaxations of candidate slabs, 3 runs (at most 96 atoms): from 55 s (1 face) to 2.5 min (12 faces) on 16 vCPUs (AMD EPYC), summing to 4.8 min.", "r²SCAN relaxation in a fixed cell, 5 runs (spin-polarised, cell with vacuum, 4 steps): from 63 s (32 atoms, 36 k-points) to 5.0 min (80 atoms, 16 k-points) on 16 vCPUs, summing to 13 min.", "r²SCAN single point, 8 runs (spin-polarised): from 67 s (32 atoms, 64 k-points, cell with vacuum) to 6.2 min (16 atoms, 725 k-points) on 16 vCPUs, summing to 20 min.", "r²SCAN single point (16 atoms, 768 k-points, spin-polarised): 2.2 min on 4 vCPUs (AMD EPYC 9R45).", "Together these used 10 vCPU-hours.", "These runs were for 5 cuts of its faces together."]}}